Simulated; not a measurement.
{"formula": "NaCrF6", "space_group": "P-1", "property": "relaxed structure and formation energy", "method": {"name": "r²SCAN+U (U = 1 eV on Cr)", "program": "dft", "known_error": "On oxides and halides with a U in our tests, it missed measured formation enthalpies by 0.03 eV per atom and volumes by 1% on average. Its competing phases and elements may have used any of our builds. Put on one zero, their energies agreed within 0.13 meV per atom in nine of ten, but about one magnetic run in fifty ended in another state."}, "notes": ["The hull is built from a list of measured and predicted phases of these elements, in the same method. Most of those were relaxed by a learned potential and then loosely by DFT, which in a few left the potential's cell as it was.", "The energies of the metals with a U, and of O₂, F₂ and Cl₂, each have a shift that is fitted to measured formation enthalpies.", "In our tests on fluorides of Cr and Co, the method favoured the metal's higher valence by about 0.2 eV per metal atom, which bears on the energy above the hull.", "A label such as F1 counts that element's sites, in the structure's order.", "The crystal's structure is within 0.1 Å of space group R-3.", "The formation energy is relative to bcc Na, Cr's fitted energy and F₂'s fitted energy.", "In our tests on five chlorides and bromides, the gap in r²SCAN with a U was up to 1.5 eV too narrow. We have tested no fluoride, whose gap may be several eV too narrow.", "r²SCAN+U can choose the wrong magnetic order, or give one to a crystal that really has none.", "With a U, an order of the d orbitals can distort a crystal far more than it really does."], "caution": "Some of these results are doubtful; see the notes after them.", "structure": {"cell": {"a": 5.116, "b": 5.12, "c": 5.598, "alpha": 90.25, "beta": 116.97, "gamma": 119.28}, "sites": [["Na", "1a", 0, 0, 0], ["Cr", "1g", 0, 0.5, 0.5], ["F", "2i", 0.1347, 0.2845, 0.7109], ["F", "2i", 0.1355, 0.4221, 0.2817], ["F", "2i", 0.4242, 0.8393, 0.7172]], "relaxed_in": "r²SCAN+U (U = 1 eV on Cr)", "before_relaxation": {"source": "a calculated one from the Materials Project", "space_group": "R-3", "cell": {"a": 5.385, "c": 14.514}, "sites": [["Na", "3a", 0, 0, 0], ["Cr", "3b", 0, 0, 0.5], ["F", "18f", 0.0264, 0.2855, 0.5721]]}}, "values": {"formation_energy_eV_per_atom": -2.548, "energy_above_hull_meV_per_atom": 0, "band_gap_eV": 0.85, "gap_is_direct": false, "least_direct_gap_eV": 0.87, "density_g_per_cm3": 2.88, "volume_Å3_per_atom": 13.63, "magnetic_order": "ferromagnetic", "kind_of_order_is_decided_in_this_method": false, "net_moment_μB_per_formula_unit": 1.0, "dimensions_of_bonding": 3, "is_polar": false, "nearest_neighbours_Å": {"Cr–F": 1.76, "Na–F": 2.27}, "neighbours": {"Na": "6 F (2 at 2.27 and 4 at 2.29 Å) [NaF₆ octahedron, angles 87 to 93°]", "Cr": "6 F (4 at 1.76 and 2 at 1.78 Å) [CrF₆ octahedron]", "F1": "1 Cr at 1.76 Å and 1 Na at 2.29 Å", "F2": "1 Cr at 1.78 Å and 1 Na at 2.27 Å", "F3": "1 Cr at 1.76 Å and 1 Na at 2.29 Å"}, "shortest_distances_of_other_pairs_Å": {"Na–Cr": 3.78}, "lowest_mixture_of_other_formulas": [{"formula": "NaCr2F12", "space_group": "P-1", "share_of_atoms": 0.625, "formation_energy_eV_per_atom": -2.287, "structure_is_by_analogy": true}, {"formula": "Na2CrF6", "space_group": "P4_2/mnm", "share_of_atoms": 0.375, "formation_energy_eV_per_atom": -2.902, "structure_is_by_analogy": true}], "energy_above_that_mixture_meV_per_atom": -30}, "notes_on_the_results": {"notes": ["DFT reaches this structure both by itself and after a learned potential has taken the relaxation's first steps. No distortion of lower symmetry was looked for, except any that an order of spins or orbitals brings, so the crystal may be unstable against one.", "The lowest orders that were compared lie within 1 meV per magnetic atom of each other, so in this method the crystal would order only below about 10 K, if at all, unless other pairs of spins couple more strongly.", "The crystal's relaxation began in space group R-3 with 8 atoms in the primitive cell, and didn't keep that symmetry.", "Through its 6 F, Na shares corners with 6 Cr. Through its 6 F, Cr shares corners with 6 Na.", "Another structure of this formula, one from the Materials Project in space group Pnma, lies 4 meV per atom below the crystal, which counts as a tie, and its volume is about 4% smaller.", "The magnetic order is undecided, since the lowest states are too close to rank with confidence.", "Occupations of the d shells' natural orbitals, out of 1 for each spin, with U = 1 eV on Cr: Cr, majority 0.96, 0.40 × 2, 0.35, 0.32 and minority 0.36 × 2, 0.28, 0.27, 0.21.", "The electrons with a U may settle in several states, and this is the lowest that a search found in this cell. The orbitals with a U have less symmetry than the starting structure, and the atoms were free to follow.", "The band gap is indirect, from the zone-boundary point k = (0, 0.5, 0) to Γ. Both edges of the gap belong to the majority spin. The least direct gap within one spin lies at the zone-boundary point k = (0, 0.5, 0). Here k is in the reciprocal axes of the conventional cell."]}, "run_times": {"relaxation_and_ground_state": ["r²SCAN+U single point, 2 runs (8 atoms, spin-polarised): 20 s (4×4×4 k-mesh) and 22 s (98 k-points) on 4 vCPUs (Intel Xeon).", "r²SCAN+U search for the lowest filling of the orbitals, 5 runs (8 atoms, spin-polarised, light settings): from 12 s to 2.8 min (both of those: 3×3×3 k-mesh) on 4 vCPUs (Intel Xeon), summing to 10 min.", "r²SCAN+U single point, 21 runs (8 atoms): from 9 s (5×5×5 k-mesh, light settings) to 75 s (98 k-points, spin-polarised) on 4 vCPUs (Intel Xeon), summing to 11 min.", "r²SCAN+U single point, 9 runs (spin-polarised): from 10 s (16 atoms, 72 k-points, light settings) to 36 s (8 atoms, 384 k-points) on 16 vCPUs (Intel Xeon), summing to 2.7 min.", "r²SCAN+U relaxation, 8 runs (spin-polarised): from 11 s (8 atoms, 392 k-points, 2 steps) to 57 s (8 atoms, 180 k-points, 11 steps) on 16 vCPUs, summing to 3.6 min.", "r²SCAN+U single point with band energies, 2 runs (8 atoms, 384 k-points, spin-polarised): 16 s (bands at 654 k-points) and 18 s (bands at 44 k-points) on 16 vCPUs.", "Together these used 3.3 vCPU-hours."]}}